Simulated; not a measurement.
{"formula": "ScNb2C3", "space_group": "Pnma", "property": "Bader charges", "method": {"name": "r²SCAN, with Bader's analysis of the density", "program": "our DFT code", "known_error": "In our tests on over 100 crystals, our DFT code's and VASP's mean charges of an element differed by 0.01 e in the median, and by about 0.3 e at most, in perchlorates, where our DFT code's match a calculation with all the electrons."}, "notes": ["A Bader charge is not an oxidation state: in a salt it's usually smaller, and in an alloy it also counts how the atoms share the space.", "Our own script averages the atoms' charges, and gives any maximum of the density on a bond between two like atoms of a non-metal or metalloid to those atoms.", "Electrons between the atoms, as in an electride, count as an atom's unless the density has a maximum there."], "structure": {"cell": {"a": 6.381, "b": 4.516, "c": 9.573}, "sites": [["Sc", "4c", 0.1256, 0.25, 0.0811], ["Nb", "4c", 0.122, 0.25, 0.751], ["Nb", "4c", 0.1259, 0.25, 0.4162], ["C", "4c", 0.3672, 0.25, 0.5874], ["C", "4c", 0.3763, 0.25, 0.2502], ["C", "4c", 0.3782, 0.25, 0.915]], "relaxed_in": "r²SCAN", "starting_structure": "a calculated one from the Alexandria database"}, "values": {"mean_charges_e": {"Sc": 1.7, "Nb": 1.9, "C": -1.83}, "mean_basin_volumes_Å3": {"Sc": 8.5, "Nb": 11.1, "C": 12.8}}, "ground_state": {"method": "r²SCAN", "program": "our DFT code", "energy_above_hull_meV_per_atom": 0, "magnetic_order": "none"}, "run_times": {"this_property": ["Our DFT code, r²SCAN single point with Bader charges (24 atoms, 320 k-points): 21 s on 16 vCPUs (AMD EPYC)."]}}